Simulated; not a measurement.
{"formula": "Li2TaNbO6", "space_group": "R3", "property": "core-level binding energy in X-ray photoemission", "of": {"line": "Nb 3d5/2"}, "method": {"name": "HSE06 without the valence electrons' spin–orbit coupling, with a core electron taken out of one atom in a supercell of 80 atoms, and the valence electrons relaxed (ΔSCF)", "program": "dft", "known_error": "In our tests without moments, this calculation in HSE06 put 15 measured lines of elements past Ti too low by 0.4 to 2.8 eV, so only differences between one element's crystals should be set against measurements."}, "notes": ["The hole leaves the supercell charged. The DFT code adds 0.46 eV for its periodic images, with the electrons' permittivity of 4.7 to 4.8 that it gives in r²SCAN.", "Counted from the valence band's top, an energy tells as much of that top as of the atom's charge, and a spectrum that is counted from the Fermi level would lie higher.", "The energies are the calculation's own, with no measured line to set their scale. In the supercell, the DFT code's search for a lower state of the electrons was off. Satellites, vibrations and surfaces are left out.", "The remaining notes are on the crystal's structure and ground state.", "In a wide-gap oxide of Ti, V, Nb, Ta, Mo or W, the gap in r²SCAN is typically 0 to 15% below the measured edge of absorption, by our tests."], "values": {"binding_energy_from_the_valence_band_top_eV": 202.84, "counted_from": "the valence band's top"}, "structure": {"cell": {"a": 5.136, "c": 13.84}, "sites": [["Li", "3a", 0, 0, 0], ["Li", "3a", 0, 0, 0.4965], ["Ta", "3a", 0, 0, 0.7152], ["Nb", "3a", 0, 0, 0.2159], ["O", "9b", 0.0456, 0.3437, 0.7814], ["O", "9b", 0.0466, 0.7029, 0.2817]], "relaxed_in": "r²SCAN", "starting_structure": "an ordered model of a disordered alloy, made by putting other elements into a structure from the Materials Project or the Crystallography Open Database and relaxing it with the learned potential PET-OMat"}, "ground_state": {"method": "r²SCAN", "program": "dft", "energy_above_hull_meV_per_atom": 2, "magnetic_order": "none"}, "notes_on_the_results": {"notes": ["The same calculation in plain r²SCAN gives 204.59 eV. Part of that difference is the core's own, and alike in all of the element's crystals."]}, "run_times": {"this_property": ["HSE06 single point (10 atoms, 72 k-points): 13 s on 16 vCPUs (AMD EPYC).", "r²SCAN DFPT permittivity and Born charges with their ground state (10 atoms, 98 k-points, further k-points of its own for the field's response): 8 s on 16 vCPUs (AMD EPYC).", "pydefect, image-charge correction: 2 s on 4 vCPUs (Intel Xeon).", "HSE06 ΔSCF core-level binding energy from a ground state and a spin-polarised core-hole run (80 atoms, 9 k-points): 28 min on 16 vCPUs (AMD EPYC).", "r²SCAN single point (10 atoms, 72 k-points): 5 s on 4 vCPUs (AMD EPYC).", "r²SCAN ΔSCF core-level binding energy from a ground state and a spin-polarised core-hole run (80 atoms, 9 k-points): 71 s on 16 vCPUs (AMD EPYC).", "Together these used 7.9 vCPU-hours."]}}